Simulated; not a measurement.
{"material": "amorphous Y₀.₇P₀.₃O₁.₈ on GaN", "family": "amorphous insulators on GaN and silicon carbide", "design": {"channel": "GaN", "host": "Y", "guest": "P", "share": 0.3, "nitrogen": 0}, "what": "one cell of amorphous Y₀.₇P₀.₃O₁.₈", "formula": "Y25O65P11", "method": "Quenched from the melt with the learned potential PET-MAD, which also gave the vibrations, and relaxed with its cell in r²SCAN (our DFT code). The gap with vibrations is from one snapshot, so its difference from the gap at rest is noisy. A gap is at Γ. It passes over one filled level for every 20 anions, and up to as many empty ones that are spread over fewer than ten atoms. The optical permittivity is from r²SCAN in VASP.", "check_against_measurements": {"summary": "Barriers for holes were compared with 18 photoemission values from three groups, mostly of simple oxides on GaN. A change of insulator within one group's values was 0.63 eV off, against 1.03 eV for predicting no change, but among the metal oxides alone it was hardly better than predicting no change. Barriers for electrons failed the same check (1.6 eV off, no better than no change), and oxynitrides, the interface's own dipole and the other properties are unchecked.", "properties": {"barrier for holes": {"bar": "missed, with an error in a change of 0.63 eV, where 0.5 was allowed and predicting no change gives 1.03", "least_change_taken_as_resolved": "0.65 eV"}}, "failed": {"barrier for electrons": "an error in a change of 1.63 eV, against a bar of 0.50 and 1.60 for predicting no change"}}, "known_limit": "Against 12 measured cases on GaN and SiC, ten of this method's conduction edges were within about 0.8 eV, as often high as low. MgO's was about 3 eV too low, and that of an oxide of Al and Ti 1.5 eV too high. So a change in the barrier for electrons between insulators was no better than predicting none.", "caveats": ["By our own rule, a cell is partly crystallised if its cations' strongest Bragg peak is over half a perfect crystal's. Glassy ones have 0.15 to 0.4 of it, and some lie between.", "The hybrid's gaps of these glasses can miss those of real films by about 2 eV either way. Silica's is 9.9 eV against a measured 8.9 (Afanas'ev and Stesmans, 2000), and MgO's barriers on GaN are 2.3 eV for holes and 0.1 for electrons, against a measured 1.2 and 2.8 (Supardan and colleagues, 2019)."], "quench_ps": 13.8, "partly_crystallised": false, "density_g_cm3": 4.163, "optical_permittivity_zz": 3.102, "gap_ev": {"r2scan": 4.983, "hse06": 6.031, "dielectric_dependent_pbe0": 7.452, "dielectric_dependent_pbe0_with_vibrations": 7.318}, "cations": {"P": {"anions_around": 4.0, "median_bond_angstrom": 1.537}, "Y": {"anions_around": 6.68, "median_bond_angstrom": 2.323}}, "largest_force_left_ev_angstrom": 0.026, "structure_from_learned_potential": {"lattice_angstrom": [[11.31, 0.0, 0.0], [0.0, 11.31, 0.0], [0.0, 0.0, 11.31]], "sites_fractional": [["P", 0.2664, 0.9663, 0.8606], ["P", 0.5524, 0.5396, 0.2273], ["O", 0.8613, 0.4157, 0.3106], ["Y", 0.8722, 0.8988, 0.2233], ["Y", 0.1917, 0.5108, 0.0153], ["O", 0.4771, 0.1767, 0.7948], ["O", 0.0708, 0.6175, 0.8902], ["Y", 0.0658, 0.7736, 0.0203], ["O", 0.3104, 0.4169, 0.7465], ["O", 0.7057, 0.5892, 0.7303], ["P", 0.3896, 0.3416, 0.1709], ["O", 0.397, 0.1502, 0.4793], ["O", 0.0083, 0.1259, 0.614], ["Y", 0.385, 0.2624, 0.6507], ["Y", 0.33, 0.9731, 0.5541], ["Y", 0.7793, 0.094, 0.003], ["Y", 0.8878, 0.5306, 0.7767], ["O", 0.7384, 0.9249, 0.0812], ["O", 0.2332, 0.6993, 0.0692], ["O", 0.5718, 0.7129, 0.9237], ["P", 0.7403, 0.0807, 0.4431], ["O", 0.0723, 0.9114, 0.1611], ["O", 0.9983, 0.2107, 0.9642], ["O", 0.6991, 0.2008, 0.8273], ["O", 0.1704, 0.0131, 0.4165], ["O", 0.75, 0.1027, 0.5749], ["O", 0.0013, 0.4268, 0.0367], ["O", 0.2865, 0.6334, 0.6983], ["P", 0.0691, 0.2444, 0.5822], ["O", 0.7978, 0.6082, 0.4601], ["Y", 0.5889, 0.7573, 0.7034], ["Y", 0.5248, 0.2614, 0.3862], ["O", 0.1823, 0.5103, 0.209], ["Y", 0.4118, 0.749, 0.0345], ["Y", 0.2463, 0.8931, 0.2631], ["O", 0.4547, 0.4664, 0.1489], ["O", 0.5748, 0.4666, 0.3384], ["O", 0.3518, 0.5683, 0.9049], ["O", 0.2681, 0.085, 0.2024], ["Y", 0.8974, 0.2359, 0.2819], ["Y", 0.1045, 0.7253, 0.7252], ["O", 0.5097, 0.6569, 0.5192], ["O", 0.1691, 0.5256, 0.436], ["O", 0.7207, 0.795, 0.5431], ["Y", 0.8402, 0.2292, 0.6973], ["O", 0.7958, 0.572, 0.9545], ["O", 0.203, 0.231, 0.573], ["O", 0.3825, 0.9088, 0.9065], ["O", 0.0044, 0.5939, 0.307], ["O", 0.4894, 0.552, 0.7373], ["Y", 0.4075, 0.0652, 0.0712], ["O", 0.8975, 0.7283, 0.1193], ["Y", 0.0234, 0.9456, 0.5177], ["Y", 0.6172, 0.524, 0.9025], ["O", 0.7344, 0.7726, 0.3253], ["O", 0.2396, 0.0631, 0.9552], ["Y", 0.2131, 0.1978, 0.358], ["O", 0.0256, 0.337, 0.6682], ["O", 0.8702, 0.0392, 0.8253], ["P", 0.3579, 0.5404, 0.7707], ["O", 0.8645, 0.0388, 0.3947], ["O", 0.9915, 0.6041, 0.6361], ["O", 0.7165, 0.2012, 0.3784], ["O", 0.5556, 0.3413, 0.9205], ["O", 0.8264, 0.3004, 0.0739], ["O", 0.2003, 0.7044, 0.3225], ["O", 0.3468, 0.3411, 0.3006], ["P", 0.8693, 0.9082, 0.7931], ["Y", 0.6379, 0.5047, 0.5585], ["Y", 0.8627, 0.5335, 0.1606], ["O", 0.7408, 0.8607, 0.7916], ["O", 0.3657, 0.8462, 0.4072], ["O", 0.6405, 0.0001, 0.4035], ["O", 0.6582, 0.5449, 0.1425], ["O", 0.8988, 0.081, 0.1518], ["O", 0.579, 0.1262, 0.9852], ["O", 0.8068, 0.4009, 0.6098], ["O", 0.2774, 0.0223, 0.7388], ["O", 0.9204, 0.8011, 0.4312], ["O", 0.0781, 0.23, 0.2304], ["Y", 0.7537, 0.7636, 0.983], ["P", 0.5746, 0.2149, 0.8791], ["P", 0.1393, 0.5821, 0.3134], ["Y", 0.9528, 0.4817, 0.4815], ["O", 0.0273, 0.2792, 0.4548], ["O", 0.9232, 0.8355, 0.8965], ["O", 0.4971, 0.6615, 0.2401], ["O", 0.482, 0.2413, 0.1714], ["O", 0.2991, 0.3347, 0.0735], ["O", 0.8765, 0.3545, 0.8621], ["Y", 0.5537, 0.8206, 0.415], ["P", 0.7979, 0.7428, 0.4439], ["O", 0.5216, 0.3503, 0.5544], ["P", 0.9282, 0.324, 0.9847], ["O", 0.9455, 0.877, 0.686], ["Y", 0.0946, 0.1011, 0.0979], ["Y", 0.307, 0.6805, 0.497], ["O", 0.4883, 0.8817, 0.6055], ["O", 0.182, 0.8239, 0.5753], ["O", 0.4113, 0.8963, 0.1525], ["O", 0.1662, 0.8731, 0.8633]]}, "structure_after_r2scan": {"lattice_angstrom": [[11.176, -0.091, -0.34], [-0.091, 11.579, 0.239], [-0.34, 0.239, 11.122]], "sites_fractional": [["P", 0.2728, 0.9692, 0.8641], ["P", 0.5556, 0.5401, 0.2341], ["O", 0.8592, 0.4122, 0.3143], ["Y", 0.8764, 0.8974, 0.2256], ["Y", 0.196, 0.5195, 0.0082], ["O", 0.4503, 0.1854, 0.8537], ["O", 0.0611, 0.6389, 0.8966], ["Y", 0.0805, 0.7742, 0.0367], ["O", 0.3119, 0.4076, 0.7208], ["O", 0.715, 0.5809, 0.7371], ["P", 0.3856, 0.3476, 0.1794], ["O", 0.3949, 0.1448, 0.489], ["O", 0.9995, 0.119, 0.6119], ["Y", 0.3817, 0.2432, 0.6658], ["Y", 0.3382, 0.9643, 0.5591], ["Y", 0.7833, 0.066, 0.9847], ["Y", 0.9039, 0.5355, 0.7998], ["O", 0.7324, 0.9103, 0.0808], ["O", 0.2612, 0.698, 0.0562], ["O", 0.5773, 0.7088, 0.9231], ["P", 0.7316, 0.0789, 0.4236], ["O", 0.0758, 0.9241, 0.1546], ["O", 0.9587, 0.1978, 0.9452], ["O", 0.6737, 0.1823, 0.82], ["O", 0.1687, 0.015, 0.4173], ["O", 0.7261, 0.1146, 0.5533], ["O", 0.0341, 0.4079, 0.9467], ["O", 0.2916, 0.6231, 0.6893], ["P", 0.0602, 0.2354, 0.58], ["O", 0.7925, 0.6099, 0.4729], ["Y", 0.5966, 0.7472, 0.7005], ["Y", 0.5294, 0.2566, 0.4046], ["O", 0.0998, 0.5538, 0.1751], ["Y", 0.4358, 0.766, 0.0494], ["Y", 0.2476, 0.9125, 0.2662], ["O", 0.4487, 0.4727, 0.1574], ["O", 0.5771, 0.4684, 0.351], ["O", 0.3527, 0.5385, 0.8952], ["O", 0.2718, 0.0957, 0.2024], ["Y", 0.895, 0.2409, 0.2681], ["Y", 0.1178, 0.7199, 0.7234], ["O", 0.5061, 0.6589, 0.5196], ["O", 0.1995, 0.5356, 0.3953], ["O", 0.7221, 0.7954, 0.542], ["Y", 0.8206, 0.2252, 0.6905], ["O", 0.8093, 0.5741, 0.9702], ["O", 0.1963, 0.2264, 0.5805], ["O", 0.3955, 0.9262, 0.9205], ["O", 0.9896, 0.6012, 0.3453], ["O", 0.4952, 0.5387, 0.7356], ["Y", 0.4136, 0.0758, 0.0763], ["O", 0.9093, 0.7334, 0.1301], ["Y", 0.0256, 0.9462, 0.5238], ["Y", 0.6263, 0.5227, 0.9096], ["O", 0.736, 0.7726, 0.3237], ["O", 0.2346, 0.0601, 0.9534], ["Y", 0.2121, 0.1976, 0.3624], ["O", 0.0115, 0.3245, 0.6605], ["O", 0.8503, 0.0355, 0.7884], ["P", 0.3615, 0.5233, 0.7601], ["O", 0.8576, 0.033, 0.3966], ["O", 0.002, 0.5896, 0.6459], ["O", 0.7108, 0.1919, 0.3436], ["O", 0.5842, 0.3415, 0.9349], ["O", 0.8704, 0.3419, 0.0802], ["O", 0.1707, 0.7267, 0.2971], ["O", 0.3509, 0.3396, 0.3116], ["P", 0.8796, 0.9081, 0.7947], ["Y", 0.6267, 0.4998, 0.5676], ["Y", 0.8726, 0.536, 0.1704], ["O", 0.7618, 0.8357, 0.7914], ["O", 0.3635, 0.8428, 0.4104], ["O", 0.6298, 0.9973, 0.3854], ["O", 0.6592, 0.5435, 0.1501], ["O", 0.8935, 0.08, 0.1462], ["O", 0.6025, 0.1345, 0.0178], ["O", 0.7849, 0.3854, 0.5878], ["O", 0.2857, 0.0263, 0.7382], ["O", 0.9231, 0.8001, 0.4439], ["O", 0.0779, 0.2303, 0.2214], ["Y", 0.7659, 0.7597, 0.9853], ["P", 0.5769, 0.2161, 0.9039], ["P", 0.1167, 0.6037, 0.3037], ["Y", 0.9345, 0.4682, 0.494], ["O", 0.0228, 0.273, 0.4474], ["O", 0.9317, 0.8814, 0.9256], ["O", 0.5057, 0.6618, 0.242], ["O", 0.4771, 0.2523, 0.1728], ["O", 0.2827, 0.3499, 0.0859], ["O", 0.8374, 0.3558, 0.8518], ["Y", 0.5535, 0.8195, 0.4044], ["P", 0.7987, 0.7409, 0.4493], ["O", 0.5197, 0.3366, 0.5722], ["P", 0.927, 0.325, 0.9599], ["O", 0.9646, 0.8687, 0.7027], ["Y", 0.0903, 0.1076, 0.0888], ["Y", 0.3069, 0.6793, 0.49], ["O", 0.4993, 0.8795, 0.6088], ["O", 0.1864, 0.8234, 0.5744], ["O", 0.4204, 0.9077, 0.1688], ["O", 0.182, 0.8681, 0.8617]]}, "run_times": ["r²SCAN and HSE06 on the channel's crystal in our DFT code (4 atoms): 11 s on 16 vCPUs (Intel Xeon).", "melt, quench and vibrations of the glass with PET-MAD, 6 runs (101 atoms): 1,452 to 2,289 s each on 4 vCPUs (AMD EPYC).", "r²SCAN relaxation of the glass in our DFT code, 6 runs (101 atoms): 129 to 437 s each on 16 vCPUs (AMD EPYC).", "levels of the glass in our DFT code, once with HSE06 and twice with dielectric-dependent PBE0, 6 runs (101 atoms): 184 to 382 s each on 16 vCPUs (AMD EPYC).", "melt and quench of the insulator on the channel with PET-MAD, 10 runs (289 atoms): 930 to 1,934 s each on 16 vCPUs (AMD EPYC, Intel Xeon).", "r²SCAN relaxation of the stack in our DFT code, 10 runs (379 atoms): 433 to 1,016 s each on 16 vCPUs (AMD EPYC, Intel Xeon)."]}